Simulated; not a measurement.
{"formula": "Fr2MnBr5", "space_group": "I4mm", "property": "effective masses", "method": {"name": "r²SCAN+U+rVV10 without spin–orbit coupling or phonons, as the bare bands' conductivity masses, averaged over each edge's carriers at 300 K", "program": "The DFT code and BoltzTraP2 26.3.1", "known_error": "We have no test on magnets, whose masses depend strongly on the functional and the U."}, "notes": ["A carrier's mass is the harmonic mean over directions.", "The distance to the next band is the least at one k-point, among the states within 0.1 eV of the edge.", "A density-of-states mass is that of one band with both spins which would hold as many carriers.", "Spin–orbit coupling on its heavy atoms can change the masses markedly.", "The moments are held in their order, which a real crystal may have lost at 300 K. Another order, even of nearly the same energy, can halve or double a heavy mass.", "Values are capped at 50 mₑ. A heavier mass is only rough, and the interpolation's noise can make it far too light.", "These masses can depend strongly on the U, and with the same U two codes differed by a quarter in one of our tests. Real carriers in such a crystal may hop as small polarons, which are left out.", "Coordinates of k are in the reciprocal axes of the conventional cell.", "The remaining notes are on the crystal's structure and ground state.", "Nearly all the compounds of Fr from which the hull is built are copies of like elements' compounds, so a missing competing phase is likelier than usual.", "In our tests on five chlorides and bromides, the gap in r²SCAN with a U was up to 1.5 eV too narrow.", "r²SCAN+U+rVV10 can choose the wrong magnetic order, or give one to a crystal that really has none."], "caution": "Some of these results are doubtful; see the notes after them.", "structure": {"cell": {"a": 7.681, "c": 10.521}, "sites": [["Fr", "4b", 0, 0.5, 0], ["Mn", "2a", 0, 0, 0.213], ["Br", "2a", 0, 0, 0.972], ["Br", "8c", 0.2254, 0.2254, 0.2529]], "relaxed_in": "r²SCAN+U+rVV10 (U = 1.7 eV on Mn)", "starting_structure": "a guess, made by putting other elements into another crystal's structure, with its cell estimated from like compounds, by learned potentials and a fit to DFT's volumes"}, "values": {"electron_mass_mₑ": 3.0, "electron_masses_by_direction_mₑ": {"in the ab plane": 2.0, "along c": "over 50"}, "electron_density_of_states_mass_mₑ": 3.2, "effective_density_of_conduction_states_at_300_K_per_cm3": 1.5e+20, "conduction_bottom_at": "zone-boundary point k = (0.5, 0.5, 0.5)", "distance_to_the_next_conduction_band_of_its_spin_eV": 4.07, "distance_to_the_conduction_bottom_of_the_other_spin_eV": 2.78, "hole_mass_mₑ": 1.7, "hole_masses_by_direction_mₑ": {"in the ab plane": 2.3, "along c": 1.1}, "hole_density_of_states_mass_mₑ": 1.1, "effective_density_of_valence_states_at_300_K_per_cm3": 2.9e+19, "valence_top_at": "Γ", "distance_to_the_next_valence_band_of_its_spin_eV": 0.25, "distance_to_the_valence_top_of_the_other_spin_eV": 0.37}, "ground_state": {"method": "r²SCAN+U+rVV10", "program": "dft", "energy_above_hull_meV_per_atom": 46, "magnetic_order": "ferromagnetic"}, "notes_on_the_results": {"notes": ["Electrons, whose edge lies at the zone-boundary point k = (0.5, 0.5, 0.5): 2.03 mₑ in the ab plane and 67 along c, with a harmonic mean of 3.00. Their density-of-states mass, that of one band with both spins which would hold as many carriers as all their valleys do, is 3.23 mₑ. At the edge's own wavevector, the next band of its spin lies 5.09 eV higher. Among the states within 0.1 eV of the edge, that vertical distance falls to about 4.07 eV. The other spin's edge lies about 2.78 eV higher.", "The gap of these bands, 0.52 eV, is well under HSE06's, 1.24, so their edges may be other states than the real ones, or have other shapes.", "The real crystal may be a metal, without these band edges."]}, "run_times": {"this_property": ["r²SCAN+U+rVV10 single point with band energies, 5 runs (8 atoms, 256 k-points, spin-polarised): from 51 s (bands at 27 k-points) to 2.8 min (bands at 320 k-points) on 16 vCPUs (Intel Xeon), summing to 9.2 min.", "BoltzTraP2, band interpolation and Boltzmann transport (8 atoms, 8 bands, 350 irreducible k-points): 5 s on 4 vCPUs (Intel Xeon).", "Together these used 2.4 vCPU-hours."]}}